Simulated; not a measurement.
{"formula": "LaPt4In", "space_group": "F-43m", "property": "surface energy and work function", "of": {"face": "(1 0 0)", "termination": "half a plane of La, with 2 Pt at 0.96 Å beneath it as cut"}, "method": {"name": "r²SCAN on a slab", "program": "dft"}, "notes": ["The cut leaves half of one plane on each side, and a face that ends in a whole plane can have very different values.", "The cut breaks 20.2 La–Pt (3.19 Å), 13.5 Pt–In (3.19 Å), 13.5 Pt–Pt (2.70 Å) and 6.7 La–In (3.33 Å) bonds per nm², for the two new faces together.", "The slab is bare and stoichiometric. A learned potential (PET-OMat) chose its cut and starting positions, from which r²SCAN relaxed it.", "The values leave out spin–orbit coupling."], "caution": "Some of these results are doubtful; see the notes after them.", "structure": {"cell": {"a": 7.698}, "sites": [["La", "4a", 0, 0, 0], ["Pt", "16e", 0.6242, 0.6242, 0.6242], ["In", "4c", 0.25, 0.25, 0.25]], "relaxed_in": "r²SCAN", "starting_structure": "a calculated one from the Materials Project", "slab": {"atoms": 48, "thickness_A": 15.4, "surface_cell": {"a": 7.7, "b": 7.7, "gamma": 90.0}}}, "values": {"surface_energy_J_per_m2": null, "work_function_eV": null}, "ground_state": {"method": "r²SCAN", "program": "dft", "energy_above_hull_meV_per_atom": 0, "magnetic_order": "none"}, "notes_on_the_results": {"notes": ["More than 3.5 Å below the face, neighbouring atoms move 0.5 Å against each other as the slab relaxes, so it may no longer be a piece of this crystal. So its figures are unreliable, and none is given as a value."], "on_the_method": {"known_error": "None applies, since it gives no value."}}, "run_times": {"this_property": ["The learned potential PET-OMat, first guess at the structure, which DFT may not use (6 atoms): 10 s on 4 vCPUs (Intel Xeon).", "The learned potential PET-OMat, screening and relaxations of candidate slabs, 3 runs (at most 112 atoms): from 64 s (1 face) to 2.9 min (7 faces) on 16 vCPUs (AMD EPYC), summing to 5.2 min.", "r²SCAN relaxation in a fixed cell, 5 runs (cell with vacuum): from 38 s (24 atoms, 49 k-points, 5 steps) to 3.1 min (48 atoms, 28 k-points, 5 steps) on 16 vCPUs (AMD EPYC), summing to 7.9 min.", "r²SCAN single point, 7 runs: from 30 s (24 atoms, 100 k-points, cell with vacuum) to 3.2 min (48 atoms, 60 k-points, cell with vacuum) on 16 vCPUs (AMD EPYC), summing to 11 min.", "r²SCAN single point, 2 runs (6 atoms): 58 s (1,500 k-points) and 1.7 min (1,920 k-points) on 4 vCPUs (AMD EPYC).", "Together these used 6.5 vCPU-hours.", "These runs were for 5 cuts of its faces together."]}}